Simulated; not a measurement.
{"material": "amorphous In₃₉Zn₃₂Sn₂₉ oxide", "family": "amorphous oxide semiconductors", "design": {"base": "Zn", "second": "Sn", "second_percent": 29, "third": "In", "third_percent": 39, "fourth": null, "fourth_percent": 0}, "nominal_atomic_percent": {"In": 15.69, "O": 59.76, "Sn": 11.67, "Zn": 12.88}, "method": "One cell of this glass, which learned potentials quenched from the melt and DFT then relaxed. One cell's values scatter about the glass's. Springs kept the hot anions from pairing. So fast a quench leaves more disorder than a real glass has, and the composition may really crystallise or unmix. VASP then calculated the cells in r²SCAN+rVV10 at one k-point, without spin. A cell counts as relaxed if no force is over 0.15 eV/Å. A learned potential proposes how the ions follow a strain or a field, and directions in which it slides are pinned. That can leave one cell's modulus a fifth too high. The moduli are Voigt's averages, an upper bound. Neighbours are counted within 1.32 times the cation's usual distance to its three nearest anions, and their means are over the cations. The mean bond length averages each kind of bond's median. The formation energy is from the elements' crystals and molecules, whose runs had their own cutoff and k-meshes, with no correction. The electrons' responses are plain r²SCAN's. The spectrum is of independent electrons on a finer mesh, with the empty bands raised by HSE06's shift. Tauc's line is fitted where α is 30,000 to 200,000 per cm, and no gap is given where it ends well below the cells' lowest transitions. The index is at 633 nm, from ε∞ in a finite field, with that spectrum's dispersion.", "check_against_measurements": {"summary": "Against measurements on dense films and bulk glasses of oxides and oxynitrides, this method's mean error, and its root-mean-square error in a change, were: density 1% low and 5% (45 cases); Young's modulus 18% low and 21% (29 cases); index 1% high and 3% (34 cases); dielectric constant κ 3% low and 37% (76 cases); Tauc gap 13% low and 23% (31 cases, and 1 with no value). Over amorphous materials of all sorts, they were 1% high and 2% for 50 bond lengths, and 1% high and 13% for 53 coordination numbers. No formation energy or thermal conductivity was compared.", "properties": {"density": {"bar": "met", "least_change_taken_as_resolved": "12%"}, "Young's modulus": {"bar": "missed, with an error in a change of 21% (23% among films), against a bar of 11% and 64% for predicting no change", "least_change_taken_as_resolved": "26%"}, "refractive index": {"bar": "missed, with an error in a change of 4.1% among films, against a bar of 3.5% and 19% for predicting no change", "least_change_taken_as_resolved": "7%"}, "dielectric constant κ": {"bar": "missed, with an error in a change of 37% (45% among films), against a bar of 15% and 90% for predicting no change", "least_change_taken_as_resolved": "57%"}, "mean bond length": {"bar": "missed, with an error in a change of 2.7% among films, against a bar of 2% and 22% for predicting no change", "least_change_taken_as_resolved": "4%"}, "mean coordination number": {"bar": "missed, with an error in a change of 13% (15% among films), against a bar of 10% and 69% for predicting no change", "least_change_taken_as_resolved": "17%"}}}, "atoms_in_the_cell": {"In": 16, "O": 61, "Sn": 12, "Zn": 13}, "density_g_per_cm3": 6.584, "youngs_modulus_gpa": 120.498, "mean_coordination": 5.39, "mean_bond_length_angstrom": 2.101, "formation_energy_ev_per_atom": -1.722, "bulk_modulus_gpa": 114.596, "shear_modulus_gpa": 45.48, "failures": [], "structure_from_the_learned_potential": {"cubic_cell_side_angstrom": 10.889, "positions_angstrom": {"In": [[4.154, 7.327, 2.2], [0.651, 4.014, 6.062], [8.252, 4.153, 8.502], [5.653, 4.791, 6.624], [0.491, 7.477, 1.196], [3.476, 10.654, 8.879], [3.753, 10.087, 4.547], [3.683, 7.903, 6.96], [6.465, 10.158, 6.998], [8.933, 10.779, 9.294], [0.801, 10.815, 6.798], [0.484, 4.959, 10.315], [4.814, 1.897, 3.119], [7.963, 8.13, 1.759], [3.213, 2.082, 6.472], [3.039, 4.754, 8.53]], "O": [[4.438, 8.771, 8.995], [7.463, 5.754, 7.434], [3.722, 4.053, 10.394], [5.978, 10.016, 4.714], [0.588, 7.937, 3.257], [6.263, 7.434, 2.776], [4.325, 6.049, 7.645], [6.797, 4.498, 1.717], [1.829, 9.167, 9.368], [5.703, 8.272, 6.68], [10.371, 9.509, 7.987], [6.92, 1.298, 2.601], [8.201, 7.698, 5.232], [10.728, 5.846, 4.969], [8.72, 9.587, 3.033], [8.257, 10.65, 5.974], [2.729, 2.567, 2.47], [4.877, 0.677, 7.318], [9.476, 3.933, 6.666], [7.515, 0.895, 8.125], [1.08, 1.717, 5.594], [0.811, 5.435, 1.524], [10.622, 0.946, 2.626], [4.441, 3.298, 7.69], [8.027, 0.901, 0.106], [4.802, 7.001, 0.142], [3.883, 5.332, 2.643], [2.839, 9.851, 6.513], [4.947, 2.308, 1.034], [7.608, 6.949, 10.584], [9.324, 3.44, 1.943], [9.815, 6.974, 7.406], [7.535, 9.052, 8.77], [2.588, 8.318, 1.192], [8.605, 1.887, 4.502], [1.662, 7.313, 6.786], [5.238, 0.633, 9.892], [2.737, 4.051, 5.637], [8.523, 4.833, 4.089], [10.718, 9.432, 1.075], [4.663, 10.784, 2.203], [3.587, 1.265, 4.638], [2.614, 0.498, 0.029], [1.915, 10.562, 3.277], [9.309, 6.51, 1.864], [5.991, 5.934, 4.996], [6.605, 3.518, 9.655], [1.105, 3.984, 8.173], [1.932, 6.346, 9.464], [0.73, 3.69, 3.815], [10.144, 1.344, 7.622], [9.38, 4.453, 10.135], [5.902, 3.352, 4.123], [6.621, 9.395, 0.648], [10.53, 0.867, 10.228], [1.117, 3.001, 10.753], [7.0, 3.043, 6.988], [4.024, 8.035, 4.297], [10.462, 7.17, 10.073], [2.112, 1.157, 8.088], [0.001, 9.611, 5.212]], "Sn": [[8.821, 5.869, 5.872], [6.177, 7.926, 4.75], [6.091, 8.184, 10.026], [6.186, 0.506, 0.823], [2.94, 2.477, 0.449], [1.314, 1.673, 3.608], [8.598, 1.798, 6.46], [5.871, 2.036, 8.532], [10.741, 9.822, 3.109], [7.719, 3.145, 3.185], [10.289, 5.028, 2.984], [0.599, 7.771, 8.441]], "Zn": [[8.281, 5.221, 0.665], [0.824, 7.628, 5.093], [7.673, 0.021, 4.01], [3.126, 7.703, 10.243], [2.666, 4.432, 3.711], [9.671, 1.677, 0.967], [0.868, 10.359, 10.628], [8.659, 7.262, 8.96], [2.947, 10.205, 1.58], [5.72, 5.178, 3.256], [9.301, 8.991, 6.239], [5.514, 4.13, 0.296], [0.579, 2.155, 8.986]]}}, "structure_relaxed_by_dft": {"cubic_cell_side_angstrom": 10.866, "positions_angstrom": {"In": [[4.14, 7.314, 2.196], [0.641, 3.993, 6.048], [8.243, 4.138, 8.494], [5.649, 4.785, 6.63], [0.49, 7.462, 1.178], [3.466, 10.627, 8.848], [3.737, 10.072, 4.525], [3.681, 7.883, 6.912], [6.448, 10.141, 6.988], [8.905, 10.743, 9.29], [0.796, 10.796, 6.782], [0.488, 4.936, 10.292], [4.808, 1.897, 3.12], [7.942, 8.103, 1.755], [3.21, 2.08, 6.462], [3.03, 4.754, 8.507]], "O": [[4.433, 8.749, 8.976], [7.463, 5.76, 7.45], [3.692, 4.064, 10.378], [5.956, 10.002, 4.709], [0.59, 7.917, 3.238], [6.241, 7.415, 2.772], [4.333, 6.049, 7.643], [6.78, 4.479, 1.722], [1.824, 9.152, 9.337], [5.71, 8.246, 6.679], [10.348, 9.494, 7.976], [6.907, 1.294, 2.602], [8.188, 7.689, 5.215], [10.711, 5.831, 4.952], [8.696, 9.56, 3.026], [8.237, 10.637, 5.963], [2.723, 2.563, 2.46], [4.866, 0.684, 7.297], [9.452, 3.922, 6.653], [7.504, 0.903, 8.121], [1.063, 1.712, 5.577], [0.825, 5.42, 1.518], [10.587, 0.949, 2.618], [4.424, 3.295, 7.696], [8.002, 0.888, 0.114], [4.797, 6.953, 0.146], [3.881, 5.326, 2.638], [2.838, 9.845, 6.5], [4.942, 2.297, 1.027], [7.589, 6.905, 10.547], [9.314, 3.439, 1.935], [9.811, 6.965, 7.363], [7.528, 9.028, 8.756], [2.587, 8.296, 1.178], [8.615, 1.9, 4.491], [1.67, 7.295, 6.766], [5.22, 0.625, 9.869], [2.735, 4.051, 5.639], [8.504, 4.826, 4.079], [10.69, 9.417, 1.065], [4.653, 10.739, 2.218], [3.569, 1.272, 4.627], [2.611, 0.492, 0.019], [1.907, 10.539, 3.263], [9.293, 6.496, 1.853], [6.009, 5.922, 5.006], [6.584, 3.533, 9.642], [1.088, 3.993, 8.158], [1.927, 6.338, 9.443], [0.728, 3.68, 3.805], [10.131, 1.347, 7.602], [9.371, 4.4, 10.124], [5.896, 3.34, 4.138], [6.592, 9.36, 0.644], [10.497, 0.865, 10.202], [1.104, 2.984, 10.75], [6.978, 3.039, 6.969], [4.007, 8.009, 4.31], [10.428, 7.14, 10.046], [2.107, 1.171, 8.075], [10.861, 9.598, 5.198]], "Sn": [[8.8, 5.861, 5.853], [6.17, 7.914, 4.742], [6.078, 8.142, 9.999], [6.165, 0.495, 0.826], [2.937, 2.471, 0.444], [1.306, 1.673, 3.592], [8.589, 1.802, 6.446], [5.858, 2.037, 8.526], [10.712, 9.803, 3.101], [7.708, 3.138, 3.177], [10.276, 5.025, 2.974], [0.596, 7.75, 8.419]], "Zn": [[8.265, 5.191, 0.659], [0.825, 7.61, 5.078], [7.665, 0.025, 4.0], [3.129, 7.683, 10.21], [2.666, 4.423, 3.705], [9.658, 1.698, 0.947], [0.868, 10.345, 10.598], [8.624, 7.231, 8.906], [2.936, 10.18, 1.565], [5.722, 5.175, 3.264], [9.279, 8.971, 6.24], [5.484, 4.161, 0.299], [0.565, 2.158, 8.969]]}}, "run_times": ["melt and quench on the learned potential PET-MAD-S 1.6 (with VASP's single points, to correct its pressure), 6 runs (99 to 102 atoms): 3,509 to 5,513 s each on 16 vCPUs (AMD EPYC).", "r²SCAN+rVV10 relaxation in VASP, 6 runs (99 to 102 atoms): 669 to 3,440 s each on 16 vCPUs (AMD EPYC, Intel Xeon).", "r²SCAN response to a field in VASP, 4 runs (99 to 102 atoms): 2,951 to 3,976 s each on 16 vCPUs (AMD EPYC).", "r²SCAN+rVV10 force constants in VASP, 4 runs (99 to 102 atoms): 1,976 to 5,141 s each on 16 vCPUs (AMD EPYC, Intel Xeon).", "r²SCAN+rVV10 elastic constants in VASP, 5 runs (102 atoms): 2,543 to 3,216 s each on 16 vCPUs (AMD EPYC, Intel Xeon).", "HSE06 levels in VASP, 4 runs (99 to 102 atoms): 366 to 419 s each on 16 vCPUs (AMD EPYC).", "r²SCAN optical spectrum in VASP, 4 runs (99 to 102 atoms): 1,652 to 2,757 s each on 16 vCPUs (AMD EPYC).", "r²SCAN+rVV10 elastic constants in VASP, with no result: 3,113 s on 16 vCPUs (AMD EPYC)."]}